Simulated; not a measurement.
{"defect": "a vacancy of S", "place": "1.5 Å into the monolayer MoS₂ from interface 1, monolayer MoS₂ under amorphous SiO₂", "stack": "amorphous SiO₂ on monolayer MoS₂", "series": ["the S vacancy in a stack of amorphous SiO₂ on monolayer MoS₂, by its depth at interface 1, monolayer MoS₂ under amorphous SiO₂"], "model": "The clean cell has 183 atoms and is 12.7 × 11.0 Å in the plane. It repeats 6 Å of monolayer MoS₂ and 16 Å of amorphous SiO₂, with no vacuum. The periodic stack alternates unstrained monolayer MoS₂ with amorphous SiO₂, whose outermost O atoms are 14 Å apart, across van der Waals gaps. The oxide's faces have 2.9 hydroxyl groups per nm². The oxide was melted and quenched alone, between flat walls, on the learned potential NEP89, and then annealed on the learned potential PET-MAD, while a restraint kept the film from polarising along the normal. This one was chosen from 8 that r²SCAN+rVV10 relaxed, by their energies, gaps, built-in fields and odd coordinations. r²SCAN+rVV10 aged it by keeping whichever of 84 local disturbances lowered it, and relaxed its atoms and its period. It is one model of many possible local structures.", "method": "Plane-wave PAW DFT in our DFT code, with waves that fade out about a cutoff of 510 eV and end at 561, the one k-point (¼, ¼, ¼) and 0.01 eV of Gaussian smearing. The meta-GGA r²SCAN and the screened hybrid HSE06 each relaxed all the atoms, at a fixed lattice. In this stack r²SCAN has rVV10 and HSE06 has D3(BJ), and the others have no dispersion. In the model that corrects for periodic images, the sheet has its bulk crystal's permittivities over one layer's spacing, and a further 0.6 Å of vacuum, with smoothed edges, parts it from the insulator on each side. That width was fitted to the far atoms' potentials in 58 charged states of such stacks with glasses, and in five with h-BN. The learned potential PET-MAD, which knows no charge, relaxed 48 starts near this site and proposed 6 forms. Rough neutral single points, and then the relaxed states' orbitals, suggested which charges could be stable with the Fermi level between about -0.2 and 2.4 eV on HSE06's scale below. No charge past ±4 was tried, nor past ±2 in a cell that differs from the clean one only by an O atom or an added H. r²SCAN relaxed the likeliest forms, and some that were built by rule, with the charge +4, +3, +2, +1, 0, −1, −2, −3 or −4. In each charge that it held, it also relaxed any new form among the lowest two that another learned potential found from those forms and 32 or more distortions. That search had two rounds, whose starts and forms are counted together, repeats included. The second had more and other distortions, and handed up to twice as many forms to r²SCAN. HSE06 relaxed the lowest of them and further starts, with the charge +2, +1, 0, −1, −2 or −3. Each charge's lowest state was then solved again, in every functional, with a free spin and a search for lower electronic states. A charge counts only if it stays at the defect. Its periodic images are removed by this study's own solution of Komsa and Pasquarello's model, with a Gaussian charge and a fitted dipole between layers of calculated permittivity, lined up at the far atoms. As a check, HSE06 relaxed each state again in a cell of twice the area, without that search. A layer's band edges are calculated apart, in the same functional on a k-mesh, and lined up by the potential at its inner atoms. They are the bulk material's, and lack a thin layer's confinement, though a monolayer's are those of the lone sheet. A crystal's have r²SCAN's shift from spin–orbit coupling, which nothing else has, and a glass's lie in the tails of its bands. No energy has vibrations or temperature.", "known_errors": "Against 10 measured levels of dangling bonds at Si and SiC under SiO₂, HSE06 was 0.58 eV off on average (28% of the gap). That failed our check, as it did no better between like cases than predicting no change. On Si its +1/0 levels were on average 0.31 eV too low (28%), and its 0/−1 levels 0.13 eV too high (12%). On SiC those of a C adatom over a second-layer C, which may not be the measured centre, were 2.01 eV too high (62%). Against 46 measured levels of main-group defects in bulk crystals, placed in the middle of such stacks' channels, HSE06 gave a value for 43, and was 0.13 eV off on average (7% of the gap). That missed our marks, but beat predicting no change between like cases. Against 24 measured levels of transition metals placed likewise, HSE06 was 0.18 eV off on average (13% of the gap). That passed our check. Against 9 measured levels in insulators, which are less surely assigned, HSE06 gave a value for 7, and was 0.54 eV off on average (8% of the insulator's calculated gap), mostly too low. That missed our marks, but beat predicting no change between like cases. Against 36 measured valence offsets at insulators, HSE06 was 0.73 eV off on average (36% of their size), mostly too low. That missed our marks, but beat predicting no change between like cases. HSE06's isotropic hyperfine couplings were a median of 22% from 9 measured ones. That missed our marks, but beat predicting no change between like cases. This stack's HSE06 barrier for holes from MoS₂ into amorphous SiO₂, as a mean over its interfaces, is 1.17 eV (30%) under one laboratory's measurement. A 4×4 k-mesh moved r²SCAN's formation energies of seven defects by up to 0.03 eV (about 1%) in a stack on Si that is 12 Å wide, and a Si vacancy's by 0.18 eV (about 5%) in one of 11 Å. The search for forms had one round unless the method says two, and it can miss a lower one, above all in a glass. After one round, a harder search put some charge over 0.1 eV lower in r²SCAN in 18 of 70 random defects, by 0.55 eV on average (19% of those formation energies) and up to 1.3. After two, a third round did so in 8 of 50 others, by 0.47 eV on average (23% of those formation energies) and up to 1.0. A state with fewer than two unpaired electrons had our DFT code's light search for lower electronic states, and its standard one lowered none of 180 such states. In 139 defects, VASP's r²SCAN levels on the same structures differed by 0.02 eV on average (0.8% of the first layer's HSE06 gap).", "notes": ["In r²SCAN charge −2 lies 0.21 eV lower, by its relaxation alone, once the defect has moved to a site nearby, which isn't counted here.", "In charge −2 the atoms ended in different forms in HSE06 and r²SCAN, so part of their difference is one of structure.", "In HSE06's charge −2 the whole sheet has slid along the film, as only so small a cell allows. That is in its energy.", "In HSE06's charge −2 the atoms that have moved or rebonded reach nearly or right across the cell, so that form may need its own periodic images. ", "HSE06's charge −1 has opposed spins, and is a broken-symmetry state.", "At a level outside the gap of monolayer MoS₂, one of the two charges would in time give its carrier to those bands. It stays at the defect here, since this thin cell's gap is wider or its own atoms hold it."], "conventions": "Edges, levels and orbitals count from each functional's own valence edge of monolayer MoS₂, where that layer comes nearest to the defect. A formation energy has the Fermi level there, and exchanges atoms with orthorhombic S₈. A solid element has its r²SCAN structure, a dense k-mesh, and no spin unless it's Cr, Mn, Fe, Co or Ni. Atoms keep their numbers in the clean stack. The near atoms' places count from the defect's centre, with z across the layers. Each is at its periodic image nearest that, so a bond may cross the cell's edge. An IAO charge is an atom's charge in our DFT code's intrinsic atomic orbitals. A distortion leaves out any shift of the whole sheet against the film.", "the_site_in_the_clean_stack_in_HSE06": {"atoms": [{"atom": "S10", "bonds_angstrom": ["Mo 2.390", "Mo 2.391", "Mo 2.392"], "bond_angles_degrees": [83.0, 83.0, 83.1], "iao_charge": -0.19}], "distances_between_its_neighbours_angstrom": [3.17, 3.17, 3.17]}, "band_edges_eV": {"HSE06": {"monolayer MoS₂": {"valence": 0.0, "conduction": 2.12}, "amorphous SiO₂": {"valence": -2.7, "conduction": 4.77}}, "HISS": {"monolayer MoS₂": {"valence": 0.0, "conduction": 2.14}, "amorphous SiO₂": {"valence": -3.33, "conduction": 5.22}}, "TASK": {"monolayer MoS₂": {"valence": 0.0, "conduction": 1.76}, "amorphous SiO₂": {"valence": -2.31, "conduction": 6.19}}, "r²SCAN": {"monolayer MoS₂": {"valence": 0.0, "conduction": 1.73}, "amorphous SiO₂": {"valence": -2.06, "conduction": 4.18}}}, "lowest held charges as the Fermi level rises through the gap of monolayer MoS₂": {"HSE06": ["0", "−1"], "HISS": ["0", "−1", "−2"], "TASK": ["0", "−1"], "r²SCAN": ["0", "−1"]}, "charge_transition_levels": [{"charges": "+1/0", "eV": {"HSE06": -0.06, "HISS": -0.05, "TASK": -0.15}, "against monolayer MoS₂": {"under the valence edge": ["HSE06", "HISS", "TASK"]}, "in_HSE06": {"both_charges_can_be_the_lowest": true, "mass_weighted_distortion_angstrom_root_u": 2.4, "note_on_the_distortion": "Its largest move is H176's, about 5 Å from the defect, and may be a rearrangement of the stack's own. The atoms within 5 Å of the defect give 1.5 Å√u.", "from the edges of monolayer MoS₂, eV": {"over_valence": -0.06, "under_conduction": 2.18}, "from the edges of amorphous SiO₂, eV": {"over_valence": 2.64, "under_conduction": 4.83}, "at the fixed atoms of charge +1": {"vertical_level_eV": 0.16, "relaxation_energy_eV": 0.22}, "eV in a cell of twice the area": 0.0}}, {"charges": "0/−1", "eV": {"HSE06": 1.45, "HISS": 1.18, "TASK": 1.44, "r²SCAN": 1.33}, "against monolayer MoS₂": {"in the gap": ["HSE06", "HISS", "TASK", "r²SCAN"]}, "in_HSE06": {"both_charges_can_be_the_lowest": true, "from the edges of monolayer MoS₂, eV": {"over_valence": 1.45, "under_conduction": 0.67}, "from the edges of amorphous SiO₂, eV": {"over_valence": 4.15, "under_conduction": 3.33}, "at the fixed atoms of charge 0": {"vertical_level_eV": 1.79, "relaxation_energy_eV": 0.34}, "at the fixed atoms of charge −1": {"vertical_level_eV": 1.21, "relaxation_energy_eV": 0.24}, "eV in a cell of twice the area": 1.48}}, {"charges": "−1/−2", "eV": {"HSE06": 2.13, "HISS": 2.09, "TASK": 2.14, "r²SCAN": 2.09}, "against monolayer MoS₂": {"over the conduction edge": ["HSE06", "TASK", "r²SCAN"], "in the gap": ["HISS"]}, "in_HSE06": {"both_charges_can_be_the_lowest": true, "note_on_the_distortion": "Its largest move is H177's, about 6 Å from the defect, and may be a rearrangement of the stack's own. The atoms within 5 Å of the defect give 2.3 Å√u.", "from the edges of monolayer MoS₂, eV": {"over_valence": 2.13, "under_conduction": -0.01}, "from the edges of amorphous SiO₂, eV": {"over_valence": 4.83, "under_conduction": 2.64}, "at the fixed atoms of charge −1": {"vertical_level_eV": 2.49, "relaxation_energy_eV": 0.36}, "at the fixed atoms of charge −2": {"vertical_level_eV": 1.97, "relaxation_energy_eV": 0.16}}}], "U = E(q+1) + E(q−1) − 2E(q), in eV, by q": {"0": {"HSE06": 1.5, "HISS": 1.24, "TASK": 1.59}, "−1": {"HSE06": 0.68, "HISS": 0.91, "TASK": 0.7, "r²SCAN": 0.76}}, "charge_states": [{"charge": "+1", "formation_energy_eV": {"HSE06": 3.5, "HISS": 3.21}, "in_HSE06": {"net_spin_moment_mu_B": 1, "atoms": [{"atom": "Mo23", "bonds_angstrom": {"S11": 2.358, "S25": 2.369, "S24": 2.37, "S13": 2.37, "S14": 2.372}, "iao_charge": 0.4, "iao_charge_in_the_clean_stack": 0.41}, {"atom": "Mo9", "bonds_angstrom": {"S4": 2.354, "S11": 2.358, "S3": 2.368, "S2": 2.369, "S5": 2.371}, "iao_charge": 0.41, "iao_charge_in_the_clean_stack": 0.41}, {"atom": "Mo20", "bonds_angstrom": {"S7": 2.359, "S11": 2.362, "S22": 2.368, "S21": 2.368, "S8": 2.369}, "iao_charge": 0.4, "iao_charge_in_the_clean_stack": 0.41}], "distances_across_the_defect_angstrom": {"Mo23–Mo9": 3.19, "Mo23–Mo20": 3.19, "Mo9–Mo20": 3.19}, "largest_move_of_a_host_atom_angstrom": {"within 5 Å": 0.12, "beyond": 0.59}, "hirshfeld_spins": {"Mo23": 0.25, "Mo20": 0.21, "Mo9": 0.21, "S11": 0.04}, "hyperfine_couplings_MHz": [{"atom": "Mo20", "isotope": "Mo-95", "isotropic": -29.2, "principal_values": [-47.6, -21.1, -18.8]}, {"atom": "Mo9", "isotope": "Mo-95", "isotropic": -27.9, "principal_values": [-46.0, -20.2, -17.6]}, {"atom": "Mo23", "isotope": "Mo-95", "isotropic": -25.7, "principal_values": [-45.3, -16.6, -15.2]}, {"atom": "S11", "isotope": "S-33", "isotropic": -0.2, "principal_values": [-4.9, -4.6, 8.9]}], "localised_orbitals": [{"eV": -0.05, "spin": "down", "filling": 0.0, "share_on_the_near_atoms": 0.72, "largest_shares": {"Mo23": 0.17, "Mo20": 0.17, "Mo9": 0.17, "S11": 0.05}}, {"eV": 0.73, "spin": "up", "filling": 0.0, "share_on_the_near_atoms": 0.78, "largest_shares": {"Mo23": 0.29, "Mo20": 0.22, "Mo9": 0.08}}, {"eV": 0.77, "spin": "up", "filling": 0.0, "share_on_the_near_atoms": 0.82, "largest_shares": {"Mo9": 0.31, "Mo20": 0.17, "Mo23": 0.1}}], "included_correction_for_periodic_images_eV": 0.1, "near_atoms_angstrom": {"Mo9": [-1.57, -0.88, -1.59], "Mo20": [1.62, -0.88, -1.59], "Mo23": [0.03, 1.88, -1.59], "S11": [0.03, 0.04, -3.06], "S2": [-1.55, -2.66, -0.03], "S7": [1.59, -2.65, -0.03], "S4": [-3.1, 0.04, -0.06], "S13": [-1.54, 2.74, -0.04], "S21": [3.16, 0.03, -0.03], "S24": [1.59, 2.74, -0.03], "O149": [-1.79, 0.01, 3.26], "Mo6": [0.03, -3.58, -1.56], "Mo12": [-3.11, 1.85, -1.59], "Mo35": [3.17, 1.84, -1.57], "O106": [0.66, -0.61, 4.21], "S3": [-1.58, -2.7, -3.11], "S8": [1.64, -2.7, -3.11], "S5": [-3.14, 0.0, -3.13], "S22": [3.2, 0.0, -3.11], "S14": [-1.53, 2.81, -3.13], "S25": [1.59, 2.8, -3.12]}}, "change of HSE06's formation energy in a cell of twice the area, eV": -0.06}, {"charge": "0", "formation_energy_eV": {"HSE06": 3.45, "HISS": 3.16, "r²SCAN": 3.01}, "in_HSE06": {"net_spin_moment_mu_B": 0, "atoms": [{"atom": "Mo23", "bonds_angstrom": {"S11": 2.355, "S25": 2.373, "S14": 2.377, "S24": 2.381, "S13": 2.385}, "iao_charge": 0.37, "iao_charge_in_the_clean_stack": 0.41}, {"atom": "Mo9", "bonds_angstrom": {"S11": 2.356, "S4": 2.37, "S3": 2.372, "S5": 2.376, "S2": 2.383}, "iao_charge": 0.38, "iao_charge_in_the_clean_stack": 0.41}, {"atom": "Mo20", "bonds_angstrom": {"S11": 2.356, "S7": 2.371, "S22": 2.372, "S8": 2.374, "S21": 2.383}, "iao_charge": 0.38, "iao_charge_in_the_clean_stack": 0.41}], "distances_across_the_defect_angstrom": {"Mo23–Mo20": 3.08, "Mo23–Mo9": 3.08, "Mo9–Mo20": 3.08}, "largest_move_of_a_host_atom_angstrom": {"within 5 Å": 0.13, "beyond": 0.13}, "localised_orbitals": [{"eV": -0.2, "spin": "both", "filling": 1.0, "share_on_the_near_atoms": 0.49, "largest_shares": {"Mo9": 0.1, "Mo20": 0.1, "Mo23": 0.09, "Mo29": 0.04}}, {"eV": 1.76, "spin": "both", "filling": 0.0, "share_on_the_near_atoms": 0.78, "largest_shares": {"Mo20": 0.26, "Mo23": 0.2, "Mo9": 0.11}}, {"eV": 1.79, "spin": "both", "filling": 0.0, "share_on_the_near_atoms": 0.79, "largest_shares": {"Mo9": 0.27, "Mo23": 0.18, "Mo20": 0.12}}], "included_correction_for_periodic_images_eV": 0.0, "near_atoms_angstrom": {"Mo20": [1.51, -0.87, -1.65], "Mo23": [-0.03, 1.79, -1.65], "Mo9": [-1.58, -0.87, -1.65], "S7": [1.5, -2.65, -0.08], "S21": [3.06, 0.02, -0.08], "S24": [1.51, 2.69, -0.08], "S2": [-1.58, -2.66, -0.07], "S4": [-3.12, 0.03, -0.09], "S13": [-1.59, 2.69, -0.07], "S11": [-0.04, 0.02, -3.19], "O149": [-1.76, -0.01, 3.28], "Mo6": [-0.04, -3.61, -1.61], "Mo35": [3.11, 1.83, -1.62], "Mo12": [-3.18, 1.83, -1.62], "O106": [0.69, -0.62, 4.25], "S8": [1.56, -2.71, -3.15], "S22": [3.13, -0.01, -3.15], "S25": [1.52, 2.76, -3.15], "S3": [-1.64, -2.71, -3.15], "S14": [-1.59, 2.77, -3.16], "S5": [-3.2, -0.01, -3.16]}}, "change of HSE06's formation energy in a cell of twice the area, eV": -0.01}, {"charge": "−1", "formation_energy_eV": {"HSE06": 4.9, "HISS": 4.34, "r²SCAN": 4.34}, "in_HSE06": {"net_spin_moment_mu_B": 1, "atoms": [{"atom": "Mo23", "bonds_angstrom": {"S14": 2.356, "S11": 2.364, "S13": 2.386, "S24": 2.391, "S25": 2.393}, "iao_charge": 0.35, "iao_charge_in_the_clean_stack": 0.41}, {"atom": "Mo9", "bonds_angstrom": {"S11": 2.36, "S4": 2.376, "S3": 2.379, "S5": 2.381, "S2": 2.386}, "iao_charge": 0.36, "iao_charge_in_the_clean_stack": 0.41}, {"atom": "Mo20", "bonds_angstrom": {"S8": 2.356, "S11": 2.365, "S7": 2.369, "S22": 2.387, "S21": 2.396}, "iao_charge": 0.36, "iao_charge_in_the_clean_stack": 0.41}], "distances_across_the_defect_angstrom": {"Mo23–Mo9": 3.09, "Mo9–Mo20": 3.1, "Mo23–Mo20": 3.21}, "largest_move_of_a_host_atom_angstrom": {"within 5 Å": 0.31, "beyond": 1.53}, "hirshfeld_spins": {"Mo20": 0.64, "Mo23": 0.64, "Mo9": -0.32}, "hyperfine_couplings_MHz": [{"atom": "Mo23", "isotope": "Mo-95", "isotropic": 41.8, "principal_values": [16.5, 31.0, 77.8]}, {"atom": "Mo20", "isotope": "Mo-95", "isotropic": 39.8, "principal_values": [13.0, 30.4, 76.0]}, {"atom": "Mo9", "isotope": "Mo-95", "isotropic": 16.2, "principal_values": [1.5, 9.2, 37.9]}, {"atom": "Mo35", "isotope": "Mo-95", "isotropic": -7.4, "principal_values": [-15.6, -6.3, -0.5]}], "localised_orbitals": [{"eV": 0.4, "spin": "up", "filling": 1.0, "share_on_the_near_atoms": 0.64, "largest_shares": {"Mo20": 0.14, "Mo23": 0.13, "Mo9": 0.09, "S11": 0.07}}, {"eV": 0.47, "spin": "down", "filling": 1.0, "share_on_the_near_atoms": 0.57, "largest_shares": {"Mo20": 0.11, "Mo23": 0.1, "Mo35": 0.07, "S11": 0.07}}, {"eV": 0.74, "spin": "down", "filling": 1.0, "share_on_the_near_atoms": 0.64, "largest_shares": {"Mo9": 0.25, "Mo23": 0.1, "Mo20": 0.09, "Mo1": 0.04}}, {"eV": 1.25, "spin": "up", "filling": 1.0, "share_on_the_near_atoms": 0.82, "largest_shares": {"Mo20": 0.28, "Mo23": 0.27}}, {"eV": 2.57, "spin": "down", "filling": 0.0, "share_on_the_near_atoms": 0.74, "largest_shares": {"Mo9": 0.23, "Mo20": 0.15, "Mo23": 0.14}}, {"eV": 2.61, "spin": "up", "filling": 0.0, "share_on_the_near_atoms": 0.74, "largest_shares": {"Mo9": 0.34, "Mo23": 0.1, "Mo20": 0.1}}, {"eV": 2.78, "spin": "down", "filling": 0.0, "share_on_the_near_atoms": 0.67, "largest_shares": {"Mo23": 0.17, "Mo20": 0.15, "Mo9": 0.1, "Mo12": 0.05}}], "included_correction_for_periodic_images_eV": 0.01, "near_atoms_angstrom": {"Mo20": [1.44, -0.8, -1.77], "Mo9": [-1.67, -0.73, -1.71], "Mo23": [-0.18, 1.97, -1.75], "S7": [1.41, -2.53, -0.16], "S21": [2.96, 0.13, -0.17], "S2": [-1.66, -2.52, -0.14], "S24": [1.4, 2.83, -0.17], "S4": [-3.21, 0.17, -0.15], "S11": [-0.13, 0.16, -3.27], "S13": [-1.7, 2.84, -0.13], "O149": [-1.68, -0.03, 3.33], "Mo6": [-0.13, -3.49, -1.68], "Mo35": [3.02, 1.96, -1.68], "Mo12": [-3.29, 1.98, -1.67], "O106": [0.75, -0.68, 4.31], "S8": [1.46, -2.62, -3.26], "S22": [3.07, 0.15, -3.24], "S3": [-1.74, -2.58, -3.21], "S25": [1.45, 2.89, -3.24], "S5": [-3.3, 0.14, -3.21], "S14": [-1.74, 2.92, -3.24]}}, "change of HSE06's formation energy in a cell of twice the area, eV": 0.03}, {"charge": "−2", "formation_energy_eV": {"HSE06": 7.03, "HISS": 6.43, "r²SCAN": 6.42}, "in_HSE06": {"net_spin_moment_mu_B": 2, "atoms": [{"atom": "Mo23", "bonds_angstrom": {"S14": 2.371, "S11": 2.371, "S25": 2.373, "S24": 2.387, "S13": 2.39}, "iao_charge": 0.32, "iao_charge_in_the_clean_stack": 0.41}, {"atom": "Mo9", "bonds_angstrom": {"S11": 2.373, "S5": 2.373, "S3": 2.375, "S2": 2.389, "S4": 2.389}, "iao_charge": 0.32, "iao_charge_in_the_clean_stack": 0.41}, {"atom": "Mo20", "bonds_angstrom": {"S11": 2.371, "S22": 2.371, "S8": 2.374, "S7": 2.384, "S21": 2.391}, "iao_charge": 0.32, "iao_charge_in_the_clean_stack": 0.41}], "distances_across_the_defect_angstrom": {"Mo23–Mo9": 3.17, "Mo23–Mo20": 3.17, "Mo9–Mo20": 3.17}, "largest_move_of_a_host_atom_angstrom": {"within 5 Å": 1.35, "beyond": 1.55}, "hirshfeld_spins": {"Mo9": 0.68, "Mo23": 0.67, "Mo20": 0.67}, "hyperfine_couplings_MHz": [{"atom": "Mo9", "isotope": "Mo-95", "isotropic": 35.4, "principal_values": [25.0, 25.6, 55.4]}, {"atom": "Mo20", "isotope": "Mo-95", "isotropic": 35.0, "principal_values": [24.6, 25.5, 54.9]}, {"atom": "Mo23", "isotope": "Mo-95", "isotropic": 34.6, "principal_values": [24.0, 25.1, 54.6]}, {"atom": "Mo6", "isotope": "Mo-95", "isotropic": -6.1, "principal_values": [-10.1, -5.9, -2.3]}], "localised_orbitals": [{"eV": 1.05, "spin": "up", "filling": 1.0, "share_on_the_near_atoms": 0.71, "largest_shares": {"Mo9": 0.16, "Mo20": 0.16, "Mo23": 0.15, "S11": 0.06}}, {"eV": 1.7, "spin": "down", "filling": 1.0, "share_on_the_near_atoms": 0.77, "largest_shares": {"Mo23": 0.18, "Mo9": 0.18, "Mo20": 0.18, "S11": 0.04}}, {"eV": 1.97, "spin": "up", "filling": 1.0, "share_on_the_near_atoms": 0.81, "largest_shares": {"Mo20": 0.22, "Mo23": 0.2, "Mo9": 0.2}}, {"eV": 1.99, "spin": "up", "filling": 1.0, "share_on_the_near_atoms": 0.81, "largest_shares": {"Mo9": 0.21, "Mo23": 0.21, "Mo20": 0.19}}, {"eV": 3.51, "spin": "down", "filling": 0.0, "share_on_the_near_atoms": 0.59, "largest_shares": {"Mo20": 0.12, "Mo9": 0.11, "Mo23": 0.1, "Mo12": 0.05}}, {"eV": 3.53, "spin": "down", "filling": 0.0, "share_on_the_near_atoms": 0.57, "largest_shares": {"Mo23": 0.12, "Mo9": 0.1, "Mo20": 0.09, "Mo6": 0.06}}], "included_correction_for_periodic_images_eV": 0.05, "near_atoms_angstrom": {"S2": [-1.32, -1.74, -0.31], "Mo9": [-1.37, 0.02, -1.92], "S7": [1.75, -1.74, -0.31], "Mo20": [1.8, 0.03, -1.92], "S4": [-2.86, 0.93, -0.3], "Mo6": [0.22, -2.72, -1.84], "Mo23": [0.21, 2.76, -1.91], "S21": [3.3, 0.93, -0.29], "S11": [0.22, 0.94, -3.43], "O149": [-1.87, -0.31, 3.35], "S13": [-1.32, 3.62, -0.29], "S24": [1.75, 3.62, -0.29], "S3": [-1.38, -1.84, -3.4], "S8": [1.81, -1.83, -3.4], "Mo12": [-2.95, 2.77, -1.8], "O106": [0.61, -0.91, 4.36], "S5": [-2.99, 0.96, -3.38], "Mo35": [3.37, 2.77, -1.8], "S22": [3.42, 0.96, -3.37], "S14": [-1.4, 3.69, -3.37], "S25": [1.82, 3.69, -3.38]}}, "higher_forms_without_the_electronic_search": {"HSE06": [{"eV_higher": 0.31, "net_spin_moment_mu_B": 0}], "r²SCAN": [{"eV_higher": 0.12, "net_spin_moment_mu_B": 0}, {"eV_higher": 0.16, "net_spin_moment_mu_B": 0}]}}], "to_add_to_HSE06's_formation_energies_eV": {"with S from monolayer MoS₂ that is in equilibrium with the element Mo": -1.45}, "HSE06's levels beyond that range, without the electronic search, eV": {"−2/−3": 3.05}, "charges_tried_and_not_held": {"HSE06": {"+2": "a hole lay in the stack's own filled states, wholly or in part"}, "r²SCAN": {"+4": "a hole lay in the stack's own filled states, wholly or in part", "+3": "a hole lay in the stack's own filled states, wholly or in part", "+2": "a hole lay in the stack's own filled states, wholly or in part", "+1": "a hole lay in the stack's own filled states, wholly or in part"}}, "agreement_of_the_functionals": {"formation_energies_of_one_sign": "4 of 4"}, "run_times": ["r²SCAN relaxation in our DFT code, 29 runs (182 to 183 atoms): 63 to 773 s each on 16 vCPUs (AMD EPYC, Intel Xeon).", "search of the defect's forms with the learned potential PET-MAD, 2 runs (182 atoms): 115 to 177 s each on 16 vCPUs (AMD EPYC).", "r²SCAN single point with a search for lower states in our DFT code, 4 runs (182 to 183 atoms): 199 to 574 s each on 16 vCPUs (AMD EPYC).", "r²SCAN rough single points on the proposed forms in our DFT code (182 atoms): 58 s on 16 vCPUs (Intel Xeon).", "relaxations with a learned potential, and not DFT, 6 runs (182 atoms): 6 to 10 s each on one shared H100.", "HSE06 relaxation in our DFT code (183 atoms): 453 s on 16 vCPUs (AMD EPYC).", "HSE06 single point with a search for lower states in our DFT code, 6 runs (182 to 183 atoms): 909 to 3,667 s each on 16 vCPUs (AMD EPYC, AMD EPYC 9755).", "HSE06 relaxation in our DFT code, 5 runs (182 to 366 atoms): 26 to 61 s each on one H200.", "HSE06 relaxation in our DFT code, 3 runs (182 atoms): 35 to 54 s each on one H100.", "HSE06 single point with a search for lower states in our DFT code (182 atoms): 42 s on one H100.", "HSE06 single point with a search for lower states in our DFT code, 3 runs (182 atoms): 43 to 72 s each on one H200.", "HISS single point with a search for lower states in our DFT code (182 atoms): 76 s on one H100.", "HISS single point with a search for lower states in our DFT code (183 atoms): 1,029 s on 16 vCPUs (AMD EPYC).", "HISS single point with a search for lower states in our DFT code, 3 runs (182 atoms): 88 to 121 s each on one H200.", "TASK single point with a search for lower states in our DFT code, 5 runs (182 to 183 atoms): 193 to 623 s each on 16 vCPUs (AMD EPYC).", "HSE06 relaxation in our DFT code, 5 runs (365 atoms): 585 to 4,967 s each on 32 vCPUs (AMD EPYC, Intel Xeon)."]}